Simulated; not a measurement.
{"formula": "Ca3Al2Si3O12", "space_group": "Ia-3d", "property": "the thermal expansion, the Grüneisen parameter, and the volume and bulk modulus when warm", "method": {"name": "quasi-harmonic phonons, starting from the crystal as relaxed in r²SCAN", "program": "The DFT code; the learned potential PET-OMAD; the learned potential PET-MAD; the learned potential PET-OMat", "settings": {"functional": "PBEsol", "axes": false}, "run_in": "PBEsol", "by_quantity": ["bulk modulus: PBEsol, Reuss's bound at 300 K, on the crystal relaxed again in that", "Grüneisen parameter, linear thermal expansion: PBEsol, quasi-harmonic to first order, at 300 K, on the crystal relaxed again in that", "heat capacity: PBEsol, quasi-harmonic to first order, at constant pressure, with the electrons' part, if any, at 300 K, on the crystal relaxed again in that", "mean linear thermal expansion: PBEsol, quasi-harmonic to first order, on the crystal relaxed again in that"], "in_general": "Phonons at a few wavevectors are calculated with the crystal pulled and pushed, after relaxing it in the chosen functional. Grüneisen's relation gives the expansion, at the volume of 0 K. Further anharmonicity and magnetic disorder are left out. For 50 simple crystals at 300 K, PBEsol and r²SCAN were typically 5–10% off measurement, and one time in ten a quarter off (Adachi, 2009; Corruccini and Gniewek, 1961; others). The DFT code gives the forces and stresses. Our own scripts take the compliance and the phonons by finite differences, and sum over the modes. Learned potentials, on structures that they relaxed, usually guide the choice of wavevectors and swelling.", "caveats": ["Learned potentials only chose its wavevectors and screened its stability.", "This first-order formula was chosen here over the full quasi-harmonic one because it matched measured expansions better, and this crystal may have been among those compared."]}, "caution": "Some of these results are doubtful; see the notes after them.", "structure": {"cell": {"a": 11.846}, "sites": [["Ca", "24c", 0.125, 0, 0.25], ["Al", "16a", 0, 0, 0], ["Si", "24d", 0.375, 0, 0.25], ["O", "96h", 0.0383, 0.0451, 0.6512]], "relaxed_in": "r²SCAN", "starting_structure": "a measured one from the Crystallography Open Database"}, "values": {"mean_linear_thermal_expansion_at_300_K_by_PBEsol_in_10⁻⁶/K": 7.3, "mean_linear_thermal_expansion_from_300_to_1000_K_by_PBEsol_in_10⁻⁶/K": 9.0, "mean_Grüneisen_parameter_at_300_K_by_PBEsol": 1.28, "thermal_pressure_coefficient_at_300_K_by_PBEsol_in_MPa/K": 3.44, "Reuss_bulk_modulus_at_300_K_by_PBEsol_in_GPa": "155.4 (and 162.6 at 0 K without vibrations)", "heat_capacity_at_constant_pressure_at_300_K_by_PBEsol_in_J/(K·mol_of_atoms)": 17.0, "volume_at_300_K_with_vibrations_by_PBEsol_in_Å³_per_atom": "10.5 (and 10.37 without them)", "mean_linear_thermal_expansion_at_300_K_in_the_full_quasi-harmonic_approximation_by_PBEsol_in_10⁻⁶/K": 7.5, "share_of_the_positive_part_of_the_expansion_at_300_K_that_modes_with_a_negative_Grüneisen_parameter_cancel_by_PBEsol_in_%": 0}, "notes_on_the_results": {"notes": ["Thermal expansion, quasi-harmonic to first order, in the DFT code with PBEsol, after relaxing the crystal again in that method, to 10.37 Å³ per atom. The phonons are frozen waves at one special wavevector, in a supercell of 160 atoms, with the crystal pulled and pushed by up to 0.8%. The wavevectors were chosen by the learned potentials PET-OMAD and PET-MAD, which give 7.7 and 7.3 × 10⁻⁶/K for the mean coefficient, on structures that the potentials relaxed and DFT didn't. In our tests on smaller cells such a set typically missed a denser one's mean coefficient by 1%, and one time in ten by 4%.", "At 300 K the mean linear coefficient is 7.3 × 10⁻⁶/K. The mean coefficient is 2.4 at 100 K, 5.6 at 200 K, 8.2 at 400 K, 8.8 at 500 K, 9.4 at 700 K, 9.7 at 1000 K and 9.9 at 1300 K, and averages 9.0 from 300 to 1000 K. The modes and the stiffness are kept as at 0 K, so a real crystal's coefficient usually rises further when hot.", "At 300 K the coefficient is the mean Grüneisen parameter, 1.28, times the heat capacity, 2.68 J/(K cm³), over three times the bulk modulus, 157.4 GPa by Reuss's bound, all at the volume that zero-point motion gives at 0 K. The first two multiply to the thermal pressure coefficient, by which the pressure rises at fixed volume: 3.44 MPa/K. The full quasi-harmonic approximation, which lets the crystal soften as it swells and here, as a simplification, takes each frequency as a straight line in the strain, gives 7.5 × 10⁻⁶/K, and in insulators tends to overshoot.", "The lowest third of the modes, at 229 cm⁻¹ on average and with 42% of their kinetic energy on O, have a Grüneisen parameter of 1.55, and add 3.9 × 10⁻⁶/K to the mean coefficient. For the middle third (409 cm⁻¹, 67% on O) those are 1.17 and 2.4, and for the highest (737 cm⁻¹, 71% on O) 0.89 and 1.0. In our test, a finer set of wavevectors typically moved such a parameter by under 0.1, but by up to 0.4, and a frequency by up to 6%. No mode at these wavevectors has a negative Grüneisen parameter.", "Zero-point motion changes the static crystal's volume by +0.89%, and warming to 300 K by a further +0.34%, which makes 10.50 Å³ per atom. That takes the bulk modulus from the static crystal's 162.6 GPa to 155.4. The heat capacity at 300 K is 16.9 J/(K·mol of atoms) at constant volume, and 17.0 at constant pressure.", "The calculated modes' frequencies follow, in cm⁻¹ at the volume of 0 K, with each one's Grüneisen parameter under an even pressure in brackets. At H: 6 × 125 (0.78), 2 × 132 (1.78), 4 × 136 (1.81), 6 × 175 (2.62), 4 × 176 (2.33), 4 × 200 (1.85), 6 × 209 (1.62), 2 × 215 (2.37), 6 × 224 (1.45), 6 × 240 (1.04), 2 × 268 (2.00), 6 × 269 (1.13), 2 × 269 (0.90), 4 × 272 (1.62), 6 × 277 (1.52), 6 × 295 (1.31), 6 × 310 (1.32), 2 × 317 (0.95), 4 × 330 (1.56), 6 × 332 (1.34), 6 × 354 (1.39), 6 × 370 (1.49), 4 × 376 (0.73), 6 × 386 (1.02), 2 × 394 (0.84), 6 × 402 (1.14), 4 × 410 (1.31), 6 × 421 (0.97), 2 × 433 (1.33), 6 × 435 (1.43), 6 × 439 (1.07), 6 × 474 (0.90), 2 × 480 (0.78), 4 × 482 (1.12), 6 × 508 (0.87), 6 × 516 (0.74), 4 × 554 (0.83), 6 × 561 (1.01), 2 × 563 (1.00), 6 × 578 (0.67), 6 × 609 (0.77), 4 × 795 (1.14), 6 × 807 (0.94), 6 × 825 (1.01), 4 × 827 (1.00), 6 × 831 (0.97), 6 × 848 (0.96), 2 × 859 (1.01), 6 × 889 (0.95), 2 × 932 (0.86), 6 × 961 (0.84).", "In DFT the crystal is stable at the wavevectors that were calculated, near the volume that zero-point motion gives it, and hasn't been tested elsewhere. It is stable throughout the zone in the learned potentials PET-OMAD, PET-MAD and PET-OMat, on structures that the potentials relaxed and DFT didn't. Left out are defects, melting and other changes of phase, and any anharmonicity beyond the modes' shift with strain."], "on_the_method": {"caveats": ["The wavevectors were chosen by the learned potentials PET-OMAD and PET-MAD, which give 7.7 and 7.3 × 10⁻⁶/K for the mean coefficient, on structures that the potentials relaxed and DFT didn't. In our tests on smaller cells such a set typically missed a denser one's mean coefficient by 1%, and one time in ten by 4%.", "For the middle third (409 cm⁻¹, 67% on O) those are 1.17 and 2.4, and for the highest (737 cm⁻¹, 71% on O) 0.89 and 1.0. In our test, a finer set of wavevectors typically moved such a parameter by under 0.1, but by up to 0.4, and a frequency by up to 6%."]}}, "run_times": {"this_calculation": ["PBEsol single point, 13 runs (80 atoms, 3×3×3 k-mesh): 14 to 23 s each on 4 vCPUs (Intel Xeon), summing to 4.1 min.", "PBEsol single point, 13 runs: from 11 s (80 atoms, 4×4×4 k-mesh) to 62 s (160 atoms, 8 k-points) on 16 vCPUs, summing to 8.0 min.", "PBEsol relaxation (80 atoms, 3×3×3 k-mesh, 5 steps): 10 s on 16 vCPUs (AMD EPYC).", "The learned potential PET-OMAD, relaxation, and quasi-harmonic phonons in supercells (80-atom unit cell): 3.0 min on 16 vCPUs (AMD EPYC).", "The learned potential PET-MAD, relaxation, and quasi-harmonic phonons in supercells (80-atom unit cell): 3.4 min on 16 vCPUs (AMD EPYC).", "The learned potential PET-OMat, relaxation, and quasi-harmonic phonons in supercells (80-atom unit cell): 2.0 min on 16 vCPUs (Intel Xeon).", "Together these used 4.7 vCPU-hours."]}}